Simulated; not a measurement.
{"formula": "SrRhPdGe2", "space_group": "P4/nmm", "property": "Bader charges", "method": {"name": "r²SCAN, with Bader's analysis of the density", "program": "our DFT code", "known_error": "In our tests on over 100 crystals, our DFT code's and VASP's mean charges of an element differed by 0.01 e in the median, and by about 0.3 e at most, in perchlorates, where our DFT code's match a calculation with all the electrons."}, "notes": ["A Bader charge is not an oxidation state: in a salt it's usually smaller, and in an alloy it also counts how the atoms share the space.", "Our own script averages the atoms' charges, and gives any maximum of the density on a bond between two like atoms of a non-metal or metalloid to those atoms.", "Electrons between the atoms, as in an electride, count as an atom's unless the density has a maximum there."], "structure": {"origin_choice": 2, "cell": {"a": 4.264, "c": 10.579}, "sites": [["Sr", "2c", 0.25, 0.25, 0.2506], ["Rh", "2a", 0.75, 0.25, 0], ["Pd", "2c", 0.25, 0.25, 0.6335], ["Ge", "2b", 0.75, 0.25, 0.5], ["Ge", "2c", 0.25, 0.25, 0.8811]], "relaxed_in": "r²SCAN", "starting_structure": "a calculated one from the Open Quantum Materials Database"}, "values": {"mean_charges_e": {"Sr": 1.41, "Rh": -0.61, "Pd": -0.82, "Ge": 0.01}, "mean_basin_volumes_Å3": {"Sr": 17.7, "Rh": 20.2, "Pd": 21.9, "Ge": 18.2}}, "ground_state": {"method": "r²SCAN", "program": "our DFT code", "energy_above_hull_meV_per_atom": 30, "magnetic_order": "none"}, "run_times": {"this_property": ["Our DFT code, r²SCAN single point with Bader charges (10 atoms, 432 k-points): 28 s on 4 vCPUs (AMD EPYC)."]}}